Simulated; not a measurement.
{"step": "SiF2I2* → SiF2I* + I*", "face": "tetragonal WSi₂(112)", "about": "Part of a network of reactions for the thermal atomic layer deposition of WSi2 on itself. The slab was cut from the crystal at rev-vdW-DF2's lattice (a = 3.226, c = 7.858 Å), and is 8.4 Å thick, with its lowest 57% of atoms held and Si outermost. In rev-vdW-DF2 it had the lowest surface energy of 19 endings of 9 low-index faces that aren't polar, each in its smallest cell, at chemical potentials midway between those of the film's equilibria with its two neighbouring solids. In rev-vdW-DF2's tests of this slab with Cl, CO and an adatom, a finer k-mesh than the energies' moved an energy of adsorption by up to 0.005 eV (0.3%), a wider cell (where the site was the same) by 0.04 eV (2.4%), and more held layers by 0.09 eV (5.5%), where the percentages are of those energies' mean size. Its outer atoms shift off their symmetric places, in patterns that lie within 0.02 eV a cell of one another. The film is taken to be this form of the crystal, though it may grow in another, or be amorphous.", "method": "Plane-wave PAW DFT in our DFT code. rev-vdW-DF2 made the structures and vibrations, from starts that learned potentials proposed, and r²SCAN+rVV10, optB88-vdW and RPBE are single points on those structures. optB88-vdW is close kin to rev-vdW-DF2, so their agreement shows little, and RPBE has no dispersion, so it binds large fragments too weakly. A star marks what is adsorbed. Each fragment is alone in its cell on a clean face, where a film that grows is crowded and rough. Energies are electronic, with no zero-point energy unless they say so. The slab is W24Si60, with its lowest 48 atoms held, in a cell of 1.24 nm² by 27.5 Å, with a dipole correction. Its k-mesh is 2×2 shifted for structures and 3×3 for energies, which are extrapolated from a Gaussian smearing of 0.2 eV. Each energy had a search for lower electronic states. rev-vdW-DF2's also tested for a magnet, and the other methods have spin only where it found one. Wavenumbers are with the slab held still, so by the reduced mass the stretch of a bond to one of its atoms is too low, by up to about half where that atom is much the lighter. Reactants and products are each at their lowest found, and apart, from runs that aren't among those timed here. For a metal complex that any cycle doses, a whole silane, H2, O2, O3 and N2O, that is only among the forms in which it lands from the gas. Free molecules and solids were relaxed in rev-vdW-DF2 too, in cells and meshes of their own, and each method has one cutoff for them and the slab. Atoms count as bonded within 1.22 times the sum of their covalent radii plus 0.1 Å, and hollows of different stacking aren't told apart.", "search": "The learned potential PET-MAD began 18 scans and 40 guesses with the bonds half made, and refined the lowest, which it also tried at 24 other places. Another learned potential climbed from 32 copies of the lowest tops. DFT tried 4 of the lowest paths, and a lower one may exist. Moves between sites and conformers are taken to be faster than the step. One calculator jumped between all these structures, which is the likely cause of any warning on its trajectory's energy.", "known_errors": ["Against 15 barriers of small molecules on Ru, Rh, Ir and NiAl, derived from measurements (three are those of functionals that match molecular beams, one of them RPBE), the mean absolute error was 0.41 eV (46% of the mean size) in rev-vdW-DF2, 0.50 (55%) in r²SCAN+rVV10, 0.35 (39%) in optB88-vdW and 0.16 (18%) in RPBE. On average rev-vdW-DF2 put the 7 from the gas 0.56 eV (77%) too low, the 5 splittings on the surface 0.29 eV (31%) too low and the 3 recombinations 0.28 eV (22%) too high. In rev-vdW-DF2, 29 differences between them of over 0.2 eV (0.87 on average) were 58% off, and 86% had the right sign. So rev-vdW-DF2 missed our pass mark (0.2 eV and 25%, with differences under 50% off and 85% right in sign). RPBE met it. Trends between faces are barely tested. No measured case had a halogen, a precursor or a large ligand, or was on Mo or a silicide.", "A random 162 steps were searched again on PET-MAD alone, about three times as hard and from another seed. In rev-vdW-DF2 its top was over 0.1 eV lower (about 14% of a typical barrier) in 24, and that much higher in 11. Only 10 of the lower ones were converged saddles that lead to the products, and those were at most 0.5 eV lower.", "As a test of the program alone, VASP made r²SCAN+rVV10 single points on the same structures for 1099 steps of smaller fragments without spin. Its barriers differed from our DFT code's by a mean 0.004 eV (0.6% of their mean size), and by at most 0.03."], "outcome": "The top is a saddle that was converged on DFT's forces, with a negative curvature along its mode. DFT relaxations from its two sides gave the structures before and after it. Those could stop at 0.05 eV/Å, so either may be a shelf and no true minimum.", "top_above_the_reactants_eV": {"rev-vdW-DF2": 0.18, "r²SCAN+rVV10": 0.25, "optB88-vdW": 0.19, "RPBE": 0.31, "range": "0.13 eV, 56% of their mean size (0.07 eV without RPBE)"}, "top_above_the_free_molecule_eV": {"rev-vdW-DF2": -0.37, "r²SCAN+rVV10": -0.32, "optB88-vdW": -0.47, "RPBE": 0.57, "range": "1.04 eV, 240% of their mean size (0.15 eV without RPBE)", "signs": "differ, but only by RPBE's"}, "reaction_energy_eV": {"rev-vdW-DF2": -1.5, "r²SCAN+rVV10": -1.65, "optB88-vdW": -1.5, "RPBE": -1.56, "range": "0.15 eV, 10% of their mean size (0.15 eV without RPBE)", "signs": "agree"}, "rates": {"about": "By transition-state theory, at kT/h over the highest in free energy of the top and the two sides, with no tunnelling, diffusion or count of equivalent paths. Where two fragments meet, a constant is per site, and is to be multiplied by both coverages. The adsorbate's atoms vibrate harmonically on a rigid slab, with imaginary modes and those under 50 cm⁻¹ raised to that, which understates the entropy of what is loosely bound.", "°C": [200, 300, 400], "forward": {"rev-vdW-DF2_zero_point_change_to_the_top_eV": -0.02, "rev-vdW-DF2_prefactor_over_the_top_at_300_°C_per_s": "2.7e+12", "log10_rate_constant_per_s": {"rev-vdW-DF2": [10.6, 11.0, 11.2], "r²SCAN+rVV10": [10.0, 10.4, 10.7], "optB88-vdW": [10.6, 10.9, 11.2], "RPBE": [9.3, 9.9, 10.3], "range": [1.3, 1.1, 0.9], "range_without_RPBE": [0.6, 0.6, 0.5]}}, "backward": {"rev-vdW-DF2_zero_point_change_to_the_top_eV": -0.01, "rev-vdW-DF2_prefactor_over_the_top_at_300_°C_per_s": "2.9e+12", "log10_rate_constant_per_s": {"rev-vdW-DF2": [-5.4, -2.3, -0.1], "r²SCAN+rVV10": [-7.7, -4.2, -1.7], "optB88-vdW": [-5.4, -2.3, -0.1], "RPBE": [-7.3, -3.9, -1.4], "range": [2.3, 1.9, 1.6], "range_without_RPBE": [2.3, 1.9, 1.6]}}, "from_the_gas": {"about": "Of an ideal gas that is trapped at every collision, and then either leaves or takes this step, on 15 sites a nm².", "collisions_per_site_and_s_at_10_Pa": [4500.0, 4100.0, 3800.0], "log10_chance_per_collision": {"rev-vdW-DF2": [-1.1, -1.6, -1.9], "r²SCAN+rVV10": [-1.7, -2.1, -2.3], "optB88-vdW": [-0.3, -0.8, -1.2], "RPBE": [-11.1, -9.9, -9.0], "range": [10.8, 9.1, 7.8], "range_without_RPBE": [1.4, 1.3, 1.1]}}}, "in_rev-vdW-DF2": {"apart": {"SiF2I2*": "no bond to the slab", "SiF2I*": "Si to 1 Si", "I*": "I to 1 Si"}, "along_the_path": {"before": {"eV_against_the_top_on_the_structures_mesh": -0.15, "parting_Si2–I5_Å": 2.43, "bonded": "no bond to the slab"}, "top": {"eV_against_the_top_on_the_structures_mesh": 0.0, "parting_Si2–I5_Å": 2.49, "bonded": "no bond to the slab"}, "after": {"eV_against_the_top_on_the_structures_mesh": -1.61, "parting_Si2–I5_Å": 4.69, "bonded": "Si to 1 Si; I to 1 Si"}}, "at_the_top": {"bonds_to_the_slab_Å": "none, and the nearest contact is 3.00 Å", "own_bonds_Å": {"F1–Si2": 1.61, "Si2–F3": 1.61, "Si2–I4": 2.49, "Si2–I5": 2.49}, "bader_charge_e": -0.17, "bader_charges_e": {"F1": -0.85, "Si2": 2.37, "F3": -0.86, "I4": -0.42, "I5": -0.41}, "work_function_eV": {"clean": 4.63, "with_it": 5.22}, "largest_move_of_a_slab_atom_Å": 0.12, "wavenumbers_cm-1": "79i 14 15 22 43 48 62 136 138 191 208 350 406 800 852", "structure_Å": "F1 0.00 0.00 4.71; Si2 0.05 0.07 3.10; F3 -1.02 -1.06 2.71; I4 2.42 -0.63 2.77; I5 -0.75 2.40 2.80"}}, "notes": ["SiF2I2* is taken as it lands from the gas, with no full bond from its Si to the slab. A form with one may be much lower, and may be the one in which it lands on another face.", "In RPBE the reactant lies above the free molecule at this structure, so that method's rates here mean little."], "run_times": ["a search for a fragment's poses with the learned potential PET-MAD (89 atoms): 785 s on 16 vCPUs (AMD EPYC).", "a search for a step's saddles with the learned potential PET-MAD (89 atoms): 1,031 s on 16 vCPUs (Intel Xeon).", "rev-vdW-DF2 search for a saddle and its ends in our DFT code, with the learned potential PET-MAD choosing the steps, 2 runs (89 atoms): 1,076 to 1,120 s each on 16 vCPUs (AMD EPYC, Intel Xeon).", "rev-vdW-DF2 relaxation of a slab in our DFT code (84 atoms): 26 s on 16 vCPUs (AMD EPYC).", "rev-vdW-DF2 single point on a slab in our DFT code, with a search for lower electronic states, 3 runs (84 to 89 atoms): 15 to 298 s each on 16 vCPUs (AMD EPYC).", "r²SCAN+rVV10 single point on a slab in our DFT code, with a search for lower electronic states, 2 runs (84 to 89 atoms): 90 to 286 s each on 16 vCPUs (AMD EPYC, Intel Xeon).", "optB88-vdW single point on a slab in our DFT code, with a search for lower electronic states, 2 runs (84 to 89 atoms): 30 to 62 s each on 16 vCPUs (AMD EPYC).", "RPBE single point on a slab in our DFT code, with a search for lower electronic states, 2 runs (84 to 89 atoms): 39 to 121 s each on 16 vCPUs (Intel Xeon).", "searches for saddles and their ends with a learned potential, and not DFT (89 atoms): 24 s on one shared H100.", "rev-vdW-DF2 force constants of an adsorbate by finite differences in our DFT code (89 atoms): 473 s on 16 vCPUs (AMD EPYC)."]}